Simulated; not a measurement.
{"formula": "La6CoAg2", "space_group": "P2_1/c", "property": "magnetic ground state among collinear orders", "method": {"name": "r²SCAN", "program": "dft", "known_error": "On metals of V to Ni other than oxides and halides in our tests, it told rightly whether a magnet has a net moment or is an antiferromagnet in 82 of 96, made strong magnets' net moments 14% too large on average, and gave moments to 13 of 22 that have no magnetic order. Its competing phases and elements may have used any of our builds. Put on one zero, their energies agreed within 0.13 meV per atom in nine of ten, but about one magnetic run in fifty ended in another state."}, "notes": ["r²SCAN puts the magnetic metals Cr, Fe and Co too low in energy beside many of their compounds, so one that has been made can seem unstable, most of all where that element is among its competing phases."], "values": {"magnetic_order": "none", "kind_of_order_is_decided_in_this_method": true, "net_moment_μB_per_formula_unit": 0.0}, "structure": {"cell": {"a": 7.173, "b": 7.49, "c": 12.522, "beta": 122.26}, "sites": [["La", "4e", 0.1371, 0.02, 0.2535], ["La", "4e", 0.247, 0.7034, 0.0574], ["La", "4e", 0.3434, 0.2006, 0.0509], ["Co", "2a", 0, 0, 0], ["Ag", "4e", 0.3023, 0.0771, 0.7638]], "relaxed_in": "r²SCAN", "starting_structure": "a calculated one from the Alexandria database"}, "ground_state": {"method": "r²SCAN", "program": "dft", "energy_above_hull_meV_per_atom": 42}, "notes_on_the_results": {"notes": ["No lower state came from starting with parallel or opposed spins. The first, coarse run had moments, which died in the relaxation."]}}